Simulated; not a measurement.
{"formula": "SrCdPF", "space_group": "P4/nmm", "property": "spin–orbit splittings at the band edges", "method": {"name": "r²SCAN with spin–orbit coupling", "program": "dft", "known_error": "In our tests on 11 semiconductors with no atom heavier than tellurium, r²SCAN's split-off energies were typically 5% under the measured ones (in Carrier and Wei, arXiv:cond-mat/0403409), while its gaps are usually too narrow, and its spin splittings have had only one test against measurement (Sakano et al., arXiv:1205.3005)."}, "notes": ["The bands, and so the gap, were made self-consistent with spin–orbit coupling, with no atom moved.", "The crystal has an inversion, which with time reversal keeps every level twofold, so no band's spins are split.", "The remaining notes are on the crystal's structure and ground state.", "The gap in r²SCAN is typically 20 to 30% too narrow, by our tests."], "structure": {"origin_choice": 2, "cell": {"a": 4.219, "c": 9.098}, "sites": [["Sr", "2c", 0.25, 0.25, 0.3532], ["Cd", "2a", 0.75, 0.25, 0], ["P", "2c", 0.25, 0.25, 0.8163], ["F", "2b", 0.75, 0.25, 0.5]], "relaxed_in": "r²SCAN", "starting_structure": "a calculated one from the Alexandria database"}, "values": {"r²SCAN_gap_without_the_coupling_eV": 1.71, "r²SCAN_gap_with_the_coupling_eV": 1.7, "valence_top_at": "Γ", "conduction_bottom_at": "Γ", "valence_spin_splitting_meV": 0, "valence_spin_splitting_coefficient_α_eV_Å": 0, "conduction_spin_splitting_meV": 0, "conduction_spin_splitting_coefficient_α_eV_Å": 0}, "ground_state": {"method": "r²SCAN", "program": "dft", "energy_above_hull_meV_per_atom": 39, "magnetic_order": "none"}, "notes_on_the_results": {"notes": ["Without the coupling, neither edge is a threefold level that lies clear of the other bands, so no split-off energy is given."]}, "run_times": {"this_property": ["r²SCAN+SOC single point with band energies (8 atoms, 64 k-points, with a search for the band edges over many further k-points): 7 s on 16 vCPUs (Intel Xeon)."]}}